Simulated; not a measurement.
{"formula": "ZrRhAl", "space_group": "Pnma", "property": "orbital make-up of the electronic states", "method": {"name": "r²SCAN, with Löwdin's projections of the states", "program": "our DFT code", "known_error": "In our tests on 61 crystals, our DFT code and VASP agreed within 0.05 eV on a centre and 1 point on a share nine times in ten, but another choice of orbitals often changes a share by 10 to 60% of itself, and typically moves a centre by 0.1 eV, or by 0.3 for an early metal's d and 0.7 for a metal's p."}, "notes": ["Our DFT code projects the states on free atoms' orbitals, made orthogonal by Löwdin's method, and our own script averages over energy, so counts and shares are approximate.", "A shell's centre is the mean energy of the middle 80% of its filled states, over all its element's atoms, and its marks are the means around their 10% and 90% points. Its count includes its share of the bonds, so a formally empty shell has one too.", "Energies are from the Fermi level, and states are counted down to −12 eV, or −17 for Zr 4d and Al 3p. A shell may have gaps between its marks, so its centre is a mean and needn't be a level. Weight in a distant band can pull a mark far out, and the centre too.", "Densities of states are of both spins, and are converged to about 5%, except beside narrow peaks and in dips. Those at the Fermi level are averaged over about 0.1 eV, so beside a steep edge they take in its tail.", "The rest of the states lies in shells that aren't named, such as most elements' outer s, or in no orbital, as between the atoms. Most metals' empty p shells aren't projected on, so their neighbours' counts and shares take in part of that weight."], "structure": {"cell": {"a": 6.401, "b": 4.299, "c": 7.491}, "sites": [["Zr", "4c", 0.0257, 0.25, 0.1812], ["Rh", "4c", 0.2483, 0.25, 0.8925], ["Al", "4c", 0.1419, 0.25, 0.5643]], "relaxed_in": "r²SCAN", "starting_structure": "a calculated one from the Open Quantum Materials Database"}, "values": {"filled_shells": {"Zr 4d": {"electrons_per_atom": 2.9, "centre_eV": -2.56, "lower_mark_eV": -5.2, "upper_mark_eV": -0.5}, "Rh 4d": {"electrons_per_atom": 8.4, "centre_eV": -3.23, "lower_mark_eV": -4.6, "upper_mark_eV": -1.9}, "Al 3p": {"electrons_per_atom": 2.2, "centre_eV": -3.17, "lower_mark_eV": -5.9, "upper_mark_eV": -0.7}}, "states_at_the_fermi_level_per_eV_per_atom": 0.52, "mean_states_per_eV_per_atom_in_ranges_from_the_fermi_level": {"−1.5 to 0 eV": 0.54, "−0.3 to 0 eV": 0.44, "0 to 0.3 eV": 0.56, "0 to 1.5 eV": 0.71}, "shares_at_the_fermi_level_percent": {"Zr 4d": 51, "Al 3p": 20, "Rh 4d": 18, "the rest": 12}, "states_at_the_fermi_level_per_eV_per_atom_of_its_element": {"Zr 4d": 0.79, "Rh 4d": 0.27, "Al 3p": 0.3}}, "ground_state": {"method": "r²SCAN", "program": "our DFT code", "energy_above_hull_meV_per_atom": 0, "magnetic_order": "none"}, "notes_on_the_results": {"notes": ["Within 1.5 eV of the Fermi level the density of states, per eV and atom and averaged over about 0.1 eV, is highest (1.02) at +1.40 eV. Within 1.5 eV of the Fermi level it is lowest (0.33) at −0.30 eV."]}, "run_times": {"this_property": ["Our DFT code, r²SCAN single point with density of states (12 atoms, 240 k-points, 1,350-point k-mesh for the density of states): 23 s on 16 vCPUs (AMD EPYC)."]}}